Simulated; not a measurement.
{"layers_of": "I", "formula": "I", "series": "Only the coverage changes.", "face": "RhAl(110)", "about": "Part of a network of reactions for the thermal atomic layer deposition of RhAl on itself. The slab was cut from the crystal at rev-vdW-DF2's lattice (a = 2.990 Å), and is 6.4 Å thick, with its lowest 50% of atoms held and Al and Rh outermost. In rev-vdW-DF2 it had the lowest surface energy of 8 endings of 5 low-index faces that aren't polar, each in its smallest cell, at chemical potentials midway between those of the film's equilibria with its two neighbouring solids. In rev-vdW-DF2's tests of this slab with Cl, CO and an adatom, a finer k-mesh than the energies' moved an energy of adsorption by up to 0.04 eV (2.3%), a wider cell (where the site was the same) by 0.009 eV (0.5%), and more held layers by 0.06 eV (3.7%), where the percentages are of those energies' mean size.", "method": "Plane-wave PAW DFT in our DFT code. rev-vdW-DF2 made the structures and vibrations, from starts that learned potentials proposed, and r²SCAN+rVV10, optB88-vdW and RPBE are single points on those structures. optB88-vdW is close kin to rev-vdW-DF2, so their agreement shows little. RPBE has no dispersion, so it binds large fragments too weakly, to the slab and to each other. A star marks what is adsorbed. Energies are electronic, with no zero-point energy unless they say so. PET-MAD ran with D3 dispersion. The slab is Al32Rh32, with its lowest 32 atoms held, in a cell of 1.01 nm² by 22.5 Å, with a dipole correction. Its k-mesh is 2×2 shifted for structures and 3×3 for energies, which are extrapolated from a Gaussian smearing of 0.2 eV. Each energy had a search for lower electronic states. rev-vdW-DF2's also tested for a magnet, and the other methods have spin only where it found one. Each layer is the lowest that was found with every copy whole and touching the slab, and with no atom of the slab over about 1.8 Å from its site. It has to repeat with the cell, so an order that doesn't fit is missed. Copies may not come within bonding distance, of about 1.25 single bonds, except by metal, Si or B atoms, or as bare P. Nothing here tests a layer against breaking up, or against a compound of the film.", "known_errors": ["Against 9 binding energies of H, O and small molecules on Ru, Rh and Ir, derived from measurements, the mean absolute error was 0.33 eV (29% of the mean size) in rev-vdW-DF2, 0.49 (43%) in r²SCAN+rVV10, 0.33 (29%) in optB88-vdW and 0.29 (25%) in RPBE. In rev-vdW-DF2, all of them were too strong. RPBE's error is mostly that of NH₃ and two alkanes, which it binds too weakly or not at all. In rev-vdW-DF2, 7 differences between them of over 0.2 eV (0.61 on average) were 25% off, and 100% had the right sign. So rev-vdW-DF2 missed our pass mark (0.2 eV and 25%, with differences under 50% off and 85% right in sign). Trends between faces are barely tested. No measured case had a halogen, a precursor or a large ligand, or was on Mo or a compound.", "Against the 7 densest layers seen in vacuum on Ru and Rh, the mean absolute error was 0.10 of a layer (17% of the mean size) in rev-vdW-DF2, 0.14 (23%) in r²SCAN+rVV10, 0.10 (17%) in optB88-vdW and 0.08 (14%) in RPBE. Ours end where one more molecule binds by under 30 kT, partly at assumed temperatures, and Cl's and Br's were 56% and 31% too dense in rev-vdW-DF2, though slow sticking may limit the measured ones. Against 2 measured falls of binding with coverage on Ru, the mean absolute error was 0.18 eV (41% of the mean size) in rev-vdW-DF2, 0.15 (34%) in r²SCAN+rVV10, 0.18 (40%) in optB88-vdW and 0.07 (16%) in RPBE. So rev-vdW-DF2 met our pass mark (20% in the layers, and 0.2 eV and 50% in the falls). No measured case was of a large ligand, or on Mo or a compound.", "For 42 random fragments and faces, a search twice as long from another seed differed by 0.010 eV a copy on average over 216 counts (4% of their mean change with coverage), and 0.24 at worst, where no atom of the slab had moved by over 0.8 Å. Where one had, it was 0.037 eV a copy on average over 69 counts (11% of their mean change with coverage), and 0.23 at worst.", "In 54 random cases with no spin in the narrower cells, VASP's r²SCAN+rVV10 gave the changes in a copy's mean energy with coverage within 0.011 eV of this program's on average (2.4% of their mean size), and 0.05 eV at worst."], "search": "At each count the learned potential PET-MAD began 64 to 80 relaxations, of ordered and random arrangements and of changes to the lowest. Another learned potential also ranked the lowest, with short anneals. DFT relaxed up to 4 of each count, and a lower one may exist.", "reaction": "½ I2(g) → I*", "how_to_read": "A further copy's energy is the mean for those added since the row before. Structures have z from the clean slab's highest atom. Only the last listed copy vibrates, with everything else still, and it needn't be a typical one.", "clean_face_in_rev-vdW-DF2": {"sides_Å": [[10.36, 0.0], [-3.45, 9.76]], "repeats_of_its_smallest_cell": 8, "work_function_eV": 5.05, "highest_atoms_Å": "Al 6.90 6.10 -2.19; Al 1.73 6.10 -2.19; Al 5.18 3.66 -2.19; Al 8.63 1.22 -2.19; Al 0.00 3.66 -2.19; Al 3.45 1.22 -2.19; Al 3.45 8.54 -2.19; Al -1.73 8.54 -2.19; Rh 4.32 6.10 -2.25; Rh -0.86 6.10 -2.25; Rh 2.59 3.66 -2.25; Rh 6.04 1.22 -2.25; Rh 7.77 3.66 -2.25; Rh 0.86 1.22 -2.25; Rh 0.86 8.54 -2.25; Rh 6.04 8.54 -2.25; Al 5.18 7.32 0.00; Al 0.00 7.32 0.00; Al 3.45 4.88 0.00; Al 6.91 2.44 0.00; Al -1.72 4.88 0.00; Al 1.73 2.44 0.00; Al 5.18 0.00 0.00; Al 0.00 0.00 0.00; Rh 6.04 4.88 -0.18; Rh 0.87 4.88 -0.19; Rh 4.32 2.44 -0.19; Rh 7.77 0.00 -0.19; Rh -0.86 2.44 -0.18; Rh 2.59 0.00 -0.19; Rh 2.59 7.32 -0.19; Rh -2.59 7.32 -0.19"}, "layers": [{"copies": 1, "per_nm²": 1.0, "each_further_copy_eV": {"rev-vdW-DF2": -2.01, "r²SCAN+rVV10": -2.23, "optB88-vdW": -1.97, "RPBE": -1.54, "range": "0.69 eV, 36% of their mean size (0.26 eV without RPBE)", "signs": "agree"}, "in_rev-vdW-DF2": {"copies_by_their_bonds": {"I to 1 Al and 2 Rh": 1}, "bonds_to_the_slab_Å": {"I–Al": "2.95", "I–Rh": "2.79"}, "mean_bader_charge_e": -0.3, "work_function_eV": 4.95, "largest_move_of_a_slab_atom_Å": 0.09, "the_last_copy's_wavenumbers_cm-1": "31 60 114", "structure_Å": "I 8.41 1.38 2.23"}}, {"copies": 2, "per_nm²": 2.0, "each_further_copy_eV": {"rev-vdW-DF2": -2.01, "r²SCAN+rVV10": -2.21, "optB88-vdW": -1.98, "RPBE": -1.53, "range": "0.68 eV, 35% of their mean size (0.23 eV without RPBE)", "signs": "agree"}, "mean_of_all_copies_eV": {"rev-vdW-DF2": -2.01, "r²SCAN+rVV10": -2.22, "optB88-vdW": -1.97, "RPBE": -1.53}, "in_rev-vdW-DF2": {"copies_by_their_bonds": {"I to 1 Al and 2 Rh": 2}, "bonds_to_the_slab_Å": {"I–Al": "2.93", "I–Rh": "2.81"}, "to_the_nearest_other_copy_Å": "6.02", "mean_bader_charge_e": -0.33, "work_function_eV": 4.97, "largest_move_of_a_slab_atom_Å": 0.09, "the_last_copy's_wavenumbers_cm-1": "33 57 112", "structure_Å": "I 8.90 1.03 2.25; I 1.46 6.29 2.25"}}, {"copies": 3, "per_nm²": 3.0, "each_further_copy_eV": {"rev-vdW-DF2": -2.05, "r²SCAN+rVV10": -2.31, "optB88-vdW": -2.01, "RPBE": -1.52, "range": "0.79 eV, 40% of their mean size (0.30 eV without RPBE)", "signs": "agree"}, "mean_of_all_copies_eV": {"rev-vdW-DF2": -2.03, "r²SCAN+rVV10": -2.25, "optB88-vdW": -1.99, "RPBE": -1.53}, "in_rev-vdW-DF2": {"copies_by_their_bonds": {"I to 1 Al and 2 Rh": 3}, "bonds_to_the_slab_Å": {"I–Al": "2.89 to 2.90", "I–Rh": "2.80 to 2.83"}, "to_the_nearest_other_copy_Å": "4.51", "mean_bader_charge_e": -0.32, "work_function_eV": 4.81, "largest_move_of_a_slab_atom_Å": 0.13, "the_last_copy's_wavenumbers_cm-1": "37 57 112", "structure_Å": "I 2.08 5.85 2.20; I 6.56 6.31 2.24; I 3.14 1.47 2.24"}}, {"copies": 4, "per_nm²": 4.0, "each_further_copy_eV": {"rev-vdW-DF2": -2.17, "r²SCAN+rVV10": -2.44, "optB88-vdW": -2.13, "RPBE": -1.62, "range": "0.82 eV, 39% of their mean size (0.31 eV without RPBE)", "signs": "agree"}, "mean_of_all_copies_eV": {"rev-vdW-DF2": -2.06, "r²SCAN+rVV10": -2.3, "optB88-vdW": -2.02, "RPBE": -1.55}, "in_rev-vdW-DF2": {"copies_by_their_bonds": {"I to 1 Al and 2 Rh": 4}, "bonds_to_the_slab_Å": {"I–Al": "2.89", "I–Rh": "2.81"}, "to_the_nearest_other_copy_Å": "4.48", "mean_bader_charge_e": -0.33, "work_function_eV": 4.78, "largest_move_of_a_slab_atom_Å": 0.11, "the_last_copy's_wavenumbers_cm-1": "40 58 113", "structure_Å": "I 5.54 3.41 2.22; I -1.36 8.29 2.22; I 3.09 8.80 2.22; I -0.36 3.92 2.22"}}, {"copies": 5, "per_nm²": 4.9, "each_further_copy_eV": {"rev-vdW-DF2": -1.02, "r²SCAN+rVV10": -1.1, "optB88-vdW": -1.05, "RPBE": -0.37, "range": "0.73 eV, 82% of their mean size (0.08 eV without RPBE)", "signs": "agree"}, "mean_of_all_copies_eV": {"rev-vdW-DF2": -1.85, "r²SCAN+rVV10": -2.06, "optB88-vdW": -1.83, "RPBE": -1.32}, "in_rev-vdW-DF2": {"copies_by_their_bonds": {"I to 1 Al and 2 Rh": 3, "I to 1 Al and 1 Rh": 2}, "bonds_to_the_slab_Å": {"I–Al": "2.80 to 2.86", "I–Rh": "2.75 to 2.86"}, "to_the_nearest_other_copy_Å": "4.08 to 4.17", "mean_bader_charge_e": -0.37, "work_function_eV": 4.95, "largest_move_of_a_slab_atom_Å": 0.13, "the_last_copy_is_bonded": "I to 1 Al and 2 Rh", "the_last_copy's_wavenumbers_cm-1": "56 60 115", "structure_Å": "I 4.77 3.99 2.20; I 8.55 2.44 2.39; I 3.93 8.21 2.20; I 0.55 5.78 2.39; I 1.28 -0.95 2.20"}}, {"copies": 6, "per_nm²": 5.9, "each_further_copy_eV": {"rev-vdW-DF2": -1.08, "r²SCAN+rVV10": -1.15, "optB88-vdW": -1.12, "RPBE": -0.41, "range": "0.74 eV, 79% of their mean size (0.07 eV without RPBE)", "signs": "agree"}, "mean_of_all_copies_eV": {"rev-vdW-DF2": -1.73, "r²SCAN+rVV10": -1.91, "optB88-vdW": -1.71, "RPBE": -1.17}, "in_rev-vdW-DF2": {"copies_by_their_bonds": {"I to 1 Al and 1 Rh": 4, "I to 1 Al and 2 Rh": 2}, "bonds_to_the_slab_Å": {"I–Al": "2.79 to 2.82", "I–Rh": "2.75 to 2.85"}, "to_the_nearest_other_copy_Å": "4.00 to 4.01", "mean_bader_charge_e": -0.39, "work_function_eV": 5.07, "largest_move_of_a_slab_atom_Å": 0.13, "the_last_copy_is_bonded": "I to 1 Al and 1 Rh", "the_last_copy's_wavenumbers_cm-1": "50 62 112", "structure_Å": "I 1.37 6.35 2.20; I 6.76 7.40 2.37; I -1.32 3.38 2.36; I 2.18 0.92 2.37; I 4.84 3.90 2.18; I 3.28 9.88 2.36"}}, {"copies": 7, "per_nm²": 6.9, "each_further_copy_eV": {"rev-vdW-DF2": -0.14, "r²SCAN+rVV10": -0.1, "optB88-vdW": -0.17, "RPBE": 0.55, "signs": "differ, but only by RPBE's"}, "mean_of_all_copies_eV": {"rev-vdW-DF2": -1.5, "r²SCAN+rVV10": -1.65, "optB88-vdW": -1.49, "RPBE": -0.92}, "in_rev-vdW-DF2": {"copies_by_their_bonds": {"I to 2 Al and 1 Rh": 2, "I to 1 Al and 1 Rh": 2, "I to 1 Al and 2 Rh": 1, "I to 2 Al and 2 Rh": 1, "I to 1 Al": 1}, "bonds_to_the_slab_Å": {"I–Al": "2.67 to 3.22", "I–Rh": "2.71 to 2.84"}, "to_the_nearest_other_copy_Å": "3.64 to 3.88", "mean_bader_charge_e": -0.39, "work_function_eV": 5.21, "largest_move_of_a_slab_atom_Å": 0.52, "the_last_copy_is_bonded": "I to 1 Al", "the_last_copy's_wavenumbers_cm-1": "47 78 99", "structure_Å": "I 3.86 8.28 2.16; I 1.94 4.24 2.23; I 1.27 0.12 2.27; I 4.84 1.62 2.37; I 6.95 5.93 2.18; I 8.66 2.53 2.37; I 0.19 7.28 3.19"}}, {"copies": 8, "per_nm²": 7.9, "each_further_copy_eV": {"rev-vdW-DF2": -0.06, "r²SCAN+rVV10": -0.16, "optB88-vdW": 0.07, "RPBE": 0.98, "range": "1.14 eV, 359% of their mean size (0.23 eV without RPBE)", "signs": "differ"}, "mean_of_all_copies_eV": {"rev-vdW-DF2": -1.32, "r²SCAN+rVV10": -1.46, "optB88-vdW": -1.3, "RPBE": -0.68}, "in_rev-vdW-DF2": {"copies_by_their_bonds": {"I to 1 Al and 1 Rh": 8}, "bonds_to_the_slab_Å": {"I–Al": "2.71", "I–Rh": "2.79"}, "to_the_nearest_other_copy_Å": "3.59", "mean_bader_charge_e": -0.4, "work_function_eV": 4.93, "largest_move_of_a_slab_atom_Å": 0.05, "the_last_copy's_wavenumbers_cm-1": "77 92 106", "structure_Å": "I 6.40 3.69 2.30; I -0.50 8.57 2.30; I 3.06 2.39 2.30; I 6.51 7.27 2.30; I 6.51 -0.05 2.30; I -0.39 4.83 2.30; I -0.50 1.24 2.30; I 2.95 6.13 2.30"}}, {"copies": 9, "per_nm²": 8.9, "each_further_copy_eV": {"rev-vdW-DF2": 0.83, "r²SCAN+rVV10": 1.29, "optB88-vdW": 0.73, "RPBE": 1.28, "range": "0.56 eV, 54% of their mean size (0.56 eV without RPBE)", "signs": "agree"}, "mean_of_all_copies_eV": {"rev-vdW-DF2": -1.08, "r²SCAN+rVV10": -1.16, "optB88-vdW": -1.07, "RPBE": -0.47}, "in_rev-vdW-DF2": {"copies_by_their_bonds": {"I to 1 Al and 1 Rh": 4, "I to 1 Al": 3, "I to 1 Al and 2 Rh": 2}, "bonds_to_the_slab_Å": {"I–Al": "2.81 to 3.04", "I–Rh": "2.66 to 2.75"}, "to_the_nearest_other_copy_Å": "3.48 to 3.57", "mean_bader_charge_e": -0.26, "work_function_eV": 5.31, "largest_move_of_a_slab_atom_Å": 0.39, "the_last_copy_is_bonded": "I to 1 Al and 1 Rh", "the_last_copy's_wavenumbers_cm-1": "68 85 116", "structure_Å": "I 5.50 3.43 2.06; I 7.00 0.10 2.39; I 1.42 6.32 2.06; I -0.06 9.66 2.37; I 4.76 6.71 3.24; I 6.92 9.75 3.36; I 8.13 6.59 2.37; I 2.16 3.04 3.25; I -1.21 3.12 2.39"}}], "denser_layers": "The search stopped once further copies bound over 3.5 eV more weakly than a lone one on PET-MAD. The last rows may lie past any real saturation.", "lower_structures": ["In rev-vdW-DF2, with 9 in the cell, a start in which two copies came within bonding distance ended 1.43 eV a cell lower, so that layer is at best metastable."], "whether_the_methods_agree_on_further_copies": {"margin_eV": 0.05, "on_each_member's_sign": {"agree": 7, "disagree": 2}, "on_each_pair's_order": {"agree": 31, "disagree": 1, "too_close_to_tell": 4}}, "run_times": ["a search for a fragment's layers with the learned potential PET-MAD (74 atoms): 1,069 s on 16 vCPUs (AMD EPYC).", "anneals by molecular dynamics, and relaxations with a learned potential, and not DFT, 9 runs (65 to 73 atoms): 62 to 120 s each on one shared H100.", "relaxations with a learned potential, and not DFT, 9 runs (65 to 73 atoms): 1 to 2 s each on one shared H100.", "rev-vdW-DF2 relaxation of a slab in our DFT code, 34 runs (64 to 73 atoms): 21 to 235 s each on 16 vCPUs (AMD EPYC, Intel Xeon).", "rev-vdW-DF2 single point on a slab in our DFT code, with a search for lower electronic states, 11 runs (64 to 73 atoms): 12 to 414 s each on 16 vCPUs (AMD EPYC).", "r²SCAN+rVV10 single point on a slab in our DFT code, with a search for lower electronic states, 10 runs (64 to 73 atoms): 55 to 142 s each on 16 vCPUs (AMD EPYC).", "optB88-vdW single point on a slab in our DFT code, with a search for lower electronic states, 10 runs (64 to 73 atoms): 19 to 52 s each on 16 vCPUs (AMD EPYC).", "RPBE single point on a slab in our DFT code, with a search for lower electronic states, 10 runs (64 to 73 atoms): 16 to 35 s each on 16 vCPUs (AMD EPYC).", "rev-vdW-DF2 force constants of an adsorbate by finite differences in our DFT code, 9 runs (65 to 73 atoms): 58 to 95 s each on 16 vCPUs (AMD EPYC)."]}